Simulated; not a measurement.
{"formula": "GaTe", "space_group": "P6_3/mmc", "property": "band gap's change with temperature", "method": {"name": "the non-adiabatic theory of Allen, Heine and Cardona, with r²SCAN's electrons and harmonic phonons from displaced atoms in a supercell", "program": "VASP 6.6.1, with our DFT code for the Born charges and the electronic permittivity; UPET 0.3.1 for the learned potentials; phonopy 4.13.0 to test the phonons; and our own scripts for the force constants, the longest polar waves and Fröhlich's estimate", "known_error": "In our tests on tetrahedral group IV, III–V and II–VI semiconductors, 12 slopes near 300 K were typically 12% off measurement, mostly too gentle, and 15 zero-point shifts 40% off (most against the values in Miglio et al., arXiv:2011.12765), mostly too large in size, but other crystals may err far more: in LiH the method missed nearly all of the gap's measured fall from 0 to 300 K."}, "notes": ["Each shift, and each change of the cell, is from the static crystal, whose atoms are at rest. A band edge's shift is positive upward in energy. The edges' wave vectors are the ground state's, and a real or warm crystal may order its valleys otherwise. Excitons, spin–orbit coupling and the phonons' anharmonicity are left out.", "The phonons were calculated in one supercell, of 72 atoms and with one wave vector for its electrons, and interpolated to a mesh of 20×20×6, with a correction for longer polar waves.", "With Te, spin–orbit coupling can change an edge and its shift.", "The vibrations are calculated without rVV10, in the cell that was relaxed with it.", "In our tests on layered HfS₂ and MoSe₂, the gap's fall from 0 to 300 K at a fixed lattice was a fifth and a half of the measured one (PMC9502516 and PMC8978178), and the expansion made both misses larger.", "Fröhlich's binding, αħω, is what the field of the polar phonons alone would give a carrier at its band edge, and is only for comparison. Its mass is the square of the mean of √m over directions and over the edge's bands, a polar phonon's energy from the edge.", "The remaining notes are on the crystal's structure and ground state.", "Without spin–orbit coupling, a narrow gap in r²SCAN+rVV10 of a compound of Sb, Te, Hg or Tl can be too wide as well as too narrow."], "caution": "Some of these results are doubtful; see the notes after them.", "structure": {"cell": {"a": 4.068, "c": 16.987}, "sites": [["Ga", "4f", "1/3", "2/3", 0.1786], ["Te", "4f", "1/3", "2/3", 0.6044]], "relaxed_in": "r²SCAN+rVV10", "starting_structure": "a calculated one from the Materials Project"}, "values": {"slope_at_300_K_meV_per_K": null, "zero_point_shift_meV": null, "shift_at_300_K_meV": null, "change_from_0_to_300_K_meV": null, "band_gap_at_300_K_in_r²SCAN+rVV10_eV": null, "by_vibrations_at_a_fixed_lattice": {"slope_at_300_K_meV_per_K": -0.23, "zero_point_shift_meV": -29, "shift_at_300_K_meV": -84}, "valence_edge_at_a_fixed_lattice": {"at": "Γ", "slope_at_300_K_meV_per_K": 0.01, "zero_point_shift_meV": 10, "shift_at_300_K_meV": 9}, "conduction_edge_at_a_fixed_lattice": {"at": "M", "slope_at_300_K_meV_per_K": -0.23, "zero_point_shift_meV": -18, "shift_at_300_K_meV": -74}, "frohlich_coupling": {"hole": 0.27, "electron": 0.22}, "frohlich_binding_meV": {"hole": 7, "electron": 6}, "frohlich_mass_m_e": {"hole": 0.36, "electron": 0.27}, "mean_electronic_permittivity": 8.4, "mean_static_permittivity": 10.1, "mean_polar_phonon_meV": 25, "mean_phonon_meV": 17, "rms_displacement_along_one_axis_pm": {"Ga": {"0 K": 4.7, "300 K": 12.5}, "Te": {"0 K": 4.1, "300 K": 12.0}}}, "measured": ["Measured on GaTe (C2/m): electronic permittivity 6.2.", "Measured on GaTe (monoclinic, C2/m): static permittivity 9.66 (in the basal plane).", "Measured on GaTe (C2/m): static permittivity 10.6 (in the basal plane)."], "ground_state": {"method": "r²SCAN+rVV10", "program": "our DFT code", "energy_above_hull_meV_per_atom": 0, "band_gap_eV": 0.5, "band_gap_with_spin_orbit_eV": 0.41, "magnetic_order": "none"}, "notes_on_the_results": {"notes": ["The thermal expansion is left out, since in the learned potential PET-OMAD, which relaxes the structure in place of DFT, some modes change so steeply with strain that the approximation fails by 300 K, as it does near a soft mode or in a very anharmonic crystal.", "Taken at face value it gives a mean linear coefficient of −82.0 × 10⁻⁶/K.", "Without the expansion there are no totals, and the values at a fixed lattice aren't those of a real crystal.", "Halving that mesh moves the shifts at 0 and 300 K by 7 and 1 meV, and the slope by 0.03 meV/K.", "A few long sound waves come out imaginary or next to zero from the interpolation, and the imaginary ones are left out.", "In VASP's runs for the vibrations, the gap between the wave vectors of the ground state's edges is 0.52 eV before any shift.", "The learned potential has no dispersion forces, which layers, chains and molecules need, and that may be why its expansion fails.", "The modes that slide and bend the layers are therefore rough, and so is the slope, which they feed."]}, "run_times": {"this_property": ["Our DFT code, r²SCAN single point (8 atoms, 128 k-points): 14 s on 4 vCPUs (AMD EPYC).", "Our DFT code, r²SCAN DFPT permittivity and Born charges with their ground state (8 atoms, 128 k-points, 576-point k-mesh for the field's response in a reduced basis): 3.4 min on 16 vCPUs (Intel Xeon).", "The learned potential PET-OMAD, relaxation, and quasi-harmonic phonons in supercells (8-atom unit cell): 93 s on 4 vCPUs (Intel Xeon)."]}}